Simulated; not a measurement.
{"formula": "K2PuHfSe4", "space_group": "P2/m", "property": "magnetic ground state among collinear orders", "method": {"name": "r²SCAN+rVV10", "program": "dft", "known_error": "On compounds of Ce, Yb and the actinides in our tests, it told rightly whether a magnet has a net moment or is an antiferromagnet in 29 of 41, and gave moments to 30 of 43 that have no magnetic order."}, "notes": ["The moments are spins alone, and a site's is that within a sphere whose radius is about 0.4 of its atom's shortest bond.", "A label such as Se1 counts that element's sites, in the structure's order.", "The values with spin–orbit coupling rest on a further run, with no atom moved and the spins started along c. All the others leave it out. A small change in an actinide's spin doesn't show that the coupling matters little.", "The polarisation is averaged over about 0.1 eV.", "A partly filled 5f shell has several states in r²SCAN, and a calculation can end in one that is up to 0.1 eV per atom above the lowest, with another gap and another ranking of the magnetic orders. In our tests, r²SCAN's volumes for metals with moments on plutonium ran from 6% too small to 10% too large.", "The moments on plutonium are the spins alone, without the orbital moment, which opposes the spin and is usually as large or larger. The real moments on plutonium, and their order, may be quite different, and in many such metals they vanish. With five 5f electrons plutonium's real moment is about 1 μB at most, and with six it is zero, so a larger spin here doesn't mean a larger real moment.", "DFT can miss strong correlation in the 5f bands of plutonium, so the real states at the Fermi level may be quite different.", "r²SCAN+rVV10 can give a metal moments that are too large, or that the real one lacks, and can choose the wrong order."], "caution": "Some of these results are doubtful; see the notes after them.", "structure": {"cell": {"a": 7.182, "b": 4.049, "c": 7.894, "beta": 106.89}, "sites": [["K", "1a", 0, 0, 0], ["K", "1e", 0.5, 0.5, 0], ["Pu", "1f", 0, 0.5, 0.5], ["Hf", "1g", 0.5, 0, 0.5], ["Se", "2m", 0.2605, 0, 0.709], ["Se", "2n", 0.2857, 0.5, 0.2987]], "relaxed_in": "r²SCAN+rVV10", "starting_structure": "a calculated one from the Alexandria database"}, "values": {"magnetic_order": "ferromagnetic", "kind_of_order_is_decided_in_this_method": true, "net_moment_μB_per_formula_unit": 5.75, "magnetisation_T": 0.31, "site_moments_μB": {"Pu": 5.05, "Hf": 0.16, "Se1": -0.04}, "spin_polarisation_at_fermi_level_percent": 67, "with_spin_orbit": {"sizes_of_spin_moments_μB": {"Pu": 4.84, "Hf": 0.16}, "net_spin_moment_μB_per_formula_unit": 5.57}, "without_it_on_the_same_k_points": {"sizes_of_spin_moments_μB": {"Pu": 5.06, "Hf": 0.13}, "net_spin_moment_μB_per_formula_unit": 5.75}, "list_of_orders": [{"order": "spins opposed in none of the Pu–Pu pairs at 4.05 Å, none at 7.18 Å and all at 7.89 Å", "energy_meV_per_magnetic_atom": -1.9}, {"order": "parallel spins", "energy_meV_per_magnetic_atom": 0}, {"order": "spins opposed in none of the Pu–Pu pairs at 4.05 Å, all at 7.18 Å and none at 7.89 Å", "energy_meV_per_magnetic_atom": 9.2}, {"order": "spins opposed in none of the Pu–Pu pairs at 4.05 Å, all at 7.18 Å and all at 7.89 Å", "energy_meV_per_magnetic_atom": 16.7}, {"order": "spins opposed in all of the Pu–Pu pairs at 4.05 Å, all at 7.18 Å and none at 7.89 Å", "energy_meV_per_magnetic_atom": 49}]}, "ground_state": {"method": "r²SCAN+rVV10", "program": "dft", "energy_above_hull_meV_per_atom": 30}, "notes_on_the_results": {"notes": ["By their coarse meshes of k-points, the list's energies can be several meV off.", "This is the lowest state found from nine collinear starts. The list's distances and energies, per Pu, are from rougher runs with fewer k-points, on the structure relaxed from parallel spins. With the two compared states relaxed and with the full k-points, the best other state lies 4.9 meV per Pu higher. The list leaves out further states, from +31 up."]}}